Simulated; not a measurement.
{"material": "amorphous Al₃₁Ta₂₆Hf₂₃La₂₀ oxide", "nominal_atomic_percent": {"Al": 10.78, "Hf": 8.0, "La": 6.96, "O": 65.22, "Ta": 9.04}, "how_its_cells_were_made": "The learned potential PET-MAD-S 1.6 cooled 6 melts of about 100 atoms (starting temperature 4200 to 4500 K) at 92 to 99 K/ps, with its pressure corrected to DFT's, to 45% of their starting temperature, and then to 300 K in a few ps. VASP, in r²SCAN+rVV10 without spin, then relaxed each glass's atoms and volume at 0 K. Springs kept the hot anions from pairing. So fast a quench leaves more disorder than a real glass has, and the composition may really crystallise or unmix.", "cell": "Number 1 of 5. One cell's values scatter about the glass's.", "atoms_in_the_cell": {"Al": 10, "Hf": 8, "La": 7, "O": 64, "Ta": 9}, "structure": {"method": "A learned potential's quench, last relaxed in r²SCAN+rVV10 by our DFT code.", "cubic_cell_side_angstrom": 10.969, "positions_angstrom": {"Al": [[1.21, 5.26, 10.3], [7.33, 1.49, 7.97], [1.44, 9.16, 4.91], [9.82, 10.66, 6.9], [5.17, 10.55, 8.76], [1.01, 8.43, 2.16], [5.73, 1.34, 10.96], [1.02, 4.02, 2.53], [7.98, 0.13, 4.5], [8.21, 9.44, 8.73]], "Hf": [[1.88, 10.83, 7.14], [10.77, 2.72, 8.25], [3.24, 7.86, 8.94], [3.78, 6.26, 0.94], [8.07, 7.77, 5.73], [9.74, 3.79, 0.66], [3.11, 6.33, 3.93], [6.28, 7.7, 10.33]], "La": [[0.02, 1.0, 3.6], [6.87, 5.13, 2.69], [0.89, 5.85, 6.44], [5.09, 5.87, 6.82], [3.38, 2.98, 9.39], [5.1, 9.6, 5.58], [3.55, 10.09, 1.33]], "O": [[6.32, 7.97, 6.57], [6.51, 9.58, 9.47], [7.84, 4.74, 9.31], [2.65, 1.69, 7.51], [1.05, 9.24, 0.59], [5.87, 0.46, 7.47], [6.49, 0.99, 4.74], [1.62, 7.47, 4.7], [1.57, 7.05, 10.14], [2.94, 4.49, 2.25], [8.47, 0.15, 8.13], [10.16, 5.5, 10.26], [9.38, 0.53, 5.37], [9.94, 4.75, 7.53], [1.27, 4.07, 8.96], [10.6, 2.8, 2.22], [7.68, 3.62, 0.82], [8.9, 2.59, 7.53], [5.1, 9.58, 3.02], [6.5, 4.45, 5.14], [3.1, 1.36, 1.57], [4.43, 0.48, 10.11], [7.41, 9.4, 4.44], [4.77, 6.18, 2.64], [4.29, 3.2, 6.43], [2.85, 4.76, 5.17], [6.81, 2.75, 6.74], [5.48, 3.19, 3.18], [8.9, 9.04, 7.06], [3.05, 5.06, 10.54], [10.63, 7.31, 8.44], [9.63, 9.43, 9.86], [3.92, 1.83, 4.4], [9.99, 6.91, 5.4], [0.87, 3.43, 6.41], [9.15, 4.05, 4.82], [5.02, 2.92, 0.46], [2.85, 9.84, 5.66], [1.85, 2.79, 3.6], [4.22, 8.12, 0.03], [1.53, 9.46, 8.79], [7.88, 5.96, 6.93], [6.76, 2.04, 9.66], [7.07, 8.39, 1.19], [4.34, 7.23, 5.08], [6.09, 0.14, 1.19], [2.82, 6.67, 7.53], [7.98, 7.53, 9.26], [0.55, 5.29, 3.67], [3.88, 9.59, 8.06], [0.33, 9.77, 6.13], [10.19, 2.6, 10.11], [5.08, 7.09, 8.86], [1.32, 9.81, 3.23], [1.5, 1.06, 5.38], [0.75, 4.58, 0.89], [2.45, 7.37, 2.09], [10.43, 7.78, 2.52], [8.36, 0.03, 2.77], [0.09, 0.74, 7.78], [9.19, 5.28, 2.11], [5.88, 5.77, 0.24], [5.18, 4.23, 8.9], [7.98, 6.77, 3.91]], "Ta": [[2.44, 2.73, 5.7], [0.31, 8.62, 9.88], [3.67, 2.75, 2.64], [8.28, 4.1, 6.38], [6.44, 4.04, 10.3], [9.2, 6.08, 8.75], [9.9, 6.32, 3.52], [5.63, 2.66, 5.17], [6.86, 9.81, 2.35]]}}, "density": {"method": "The volume that VASP's r²SCAN+rVV10 gave after the learned potential's quench.", "known_error": "It was 4% from the measured density (root mean square) in 45 oxide glasses and dense films.", "g_per_cm3": 6.7}, "thermal_conductivity": {"method": "Calculated by the harmonic theory of Allen and Feldman, in r²SCAN+rVV10 without spin, by our plane-wave PAW DFT code. That relaxed the cell's atoms again at its volume, to 0.003 eV/Å, and found its force constants by perturbation theory, at 500 eV and Γ. They were interpolated to 4×4×4 wavevectors, with the long-ranged forces of the Born charges. A mode's diffusivity sums its couplings to the others by the heat flux, and we gave that sum's delta function a Gaussian's standard deviation of 1.2 meV, which is four spacings of the lower half of the modes. The modes have Bose–Einstein statistics, and the structure is frozen at every temperature. Anharmonicity, the long free paths of sound waves, any electrons' heat and a film's interfaces are left out.", "known_error": "It usually reads low, and it failed its check on films. For about 55 bulk oxide glasses at room temperature, it gave a median 0.8 of the measured value, and 0.65 to 1.1 for eight in ten. About a quarter of those were measured as diffusivities, which we multiplied by our own heat capacities. For 19 oxide and nitride films the median was 0.8 too, but that range was 0.5 to 1.6, and it predicted the changes between one laboratory's films no better than assuming none. In–Zn and In–Ga–Zn oxides read 0.45 to 0.75, and no oxide of Hf or Zr could be checked. Other temperatures are nearly unchecked, and the cold values can be much lower still, as Si₃N₄'s was at 100 K.", "cautions": ["Some of these results are doubtful; see the notes after them."], "at_300_k_w_per_m_k": 0.728, "along_x_y_and_z_at_300_k_w_per_m_k": [0.771, 0.65, 0.762], "by_temperature_w_per_m_k": {"100 K": 0.361, "150 K": 0.494, "200 K": 0.596, "250 K": 0.672, "300 K": 0.728, "400 K": 0.799, "500 K": 0.84, "600 K": 0.865}, "notes_on_the_results": {"cautions": ["In this cell, some interpolated modes away from Γ are imaginary, and are left out."]}}, "dielectric_response": {"method": "Perturbation theory in r²SCAN+rVV10 by our DFT code, on a shifted 2×2×2 mesh, with the ions' part from the harmonic modes at Γ. One soft mode can dominate that part in a cell.", "known_error": "These weren't themselves checked against measurements. In 356 oxide cells both constants were a median 2% above those of a method in VASP, whose static constant erred by about 25% against measured oxides. That one was 1.6 to 1.8 times too high for five of nine films with much La or Zr, and only 0.4 to 0.6 of the four highest measured constants, those of Nb₂O₅, SrTa₂O₆, LaLuO₃ and a bismuth borate.", "electronic_dielectric_constant": 3.8, "static_dielectric_constant": 16.1, "mean_born_charges_e": {"Al": 2.93, "Hf": 4.86, "La": 4.21, "O": -2.27, "Ta": 5.31}}, "notes_on_the_results": {"remarks": ["One melt gave no relaxation. The relaxation stalled."]}, "run_times": ["r²SCAN+rVV10 relaxation, perturbation theory with a field and Allen–Feldman sums in our DFT code (98 atoms): 578 s on 16 vCPUs (AMD EPYC)."]}